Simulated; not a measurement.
{"formula": "Fe3Ga", "space_group": "Pm-3n", "property": "magnetocrystalline anisotropy and orbital moments", "method": {"name": "r²SCAN with spin–orbit coupling, by second variation with a local stand-in for r²SCAN's exchange–correlation kernel in the spins' response", "program": "dft", "known_error": "We haven't tested its orbital moments against measurements."}, "notes": ["Orbital moments are means over a site's atoms, within atomic spheres, in second variation, and positive where parallel to the atom's spin.", "The finest k-mesh has 500 points, with 65 empty bands and a smearing of 0.1 eV.", "The remaining notes are on the crystal's structure and ground state.", "r²SCAN puts the magnetic metals Cr, Fe and Co too low in energy beside many of their compounds, so one that has been made can seem unstable, most of all where that element is among its competing phases.", "r²SCAN can give a metal moments that are too large, or that the real one lacks, and can choose the wrong order."], "values": {"anisotropy_constant_MJ_per_m3": null, "spin_magnetisation_T": 1.79, "orbital_moments_μB": {"spins along a": {"Fe": 0.048}}}, "structure": {"cell": {"a": 4.62}, "sites": [["Fe", "6c", 0.25, 0, 0.5], ["Ga", "2a", 0, 0, 0]], "relaxed_in": "r²SCAN", "starting_structure": "a calculated one from the Alexandria database"}, "ground_state": {"method": "r²SCAN", "program": "dft", "energy_above_hull_meV_per_atom": 72, "magnetic_order": "ferromagnetic"}, "notes_on_the_results": {"notes": ["Spin–orbit coupling is added to the collinear state by second variation. In r²SCAN the spin moments within atomic spheres are Fe 2.70, Ga −0.16 μB.", "The crystal and its order are cubic, so to second order in the coupling no direction is favoured. The fourth-order constant that is left isn't calculated. In a metal it is usually some hundredths of a MJ/m³, but can be much more where an atom has a large orbital moment.", "The remaining notes are on the crystal's structure and ground state.", "The crystal lies 72 meV per atom above another structure of this formula, a measured one (COD 1525358) in space group Pm-3m."]}, "run_times": {"this_property": ["r²SCAN single point with force-theorem magnetic anisotropy (8 atoms, 500 k-points, spin-polarised): 57 s on 4 vCPUs (Intel Xeon)."]}}